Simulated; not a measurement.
{"material": "amorphous Hf₇₇Si₂₃ oxynitride with 25% N", "family": "amorphous high-κ oxides", "design": {"base": "Hf", "second": "Si", "second_percent": 23, "third": null, "third_percent": 0, "fourth": null, "fourth_percent": 0, "nitrogen": 25}, "nominal_atomic_percent": {"Hf": 27.72, "N": 16.0, "O": 48.0, "Si": 8.28}, "method": "One cell of this glass, which learned potentials quenched from the melt and DFT then relaxed. One cell's values scatter about the glass's. Springs kept the hot anions from pairing. So fast a quench leaves more disorder than a real glass has, and the composition may really crystallise or unmix. VASP then calculated the cells in r²SCAN+rVV10 at one k-point, without spin. A cell counts as relaxed if no force is over 0.15 eV/Å. A learned potential proposes how the ions follow a strain or a field, and directions in which it slides are pinned. That can leave one cell's modulus a fifth too high. The moduli are Voigt's averages, an upper bound. Neighbours are counted within 1.32 times the cation's usual distance to its three nearest anions, and their means are over the cations. The mean bond length averages each kind of bond's median. The formation energy is from the elements' crystals and molecules, whose runs had their own cutoff and k-meshes, with no correction. The electrons' responses are plain r²SCAN's. The spectrum is of independent electrons on a finer mesh, with the empty bands raised by HSE06's shift. Tauc's line is fitted where α is 30,000 to 200,000 per cm, and no gap is given where it ends well below the cells' lowest transitions. The index is at 633 nm, from ε∞ in a finite field, with that spectrum's dispersion.", "check_against_measurements": {"summary": "Against measurements on dense films and bulk glasses of oxides and oxynitrides, this method's mean error, and its root-mean-square error in a change, were: density 1% low and 5% (45 cases); Young's modulus 18% low and 21% (29 cases); index 1% high and 3% (34 cases); dielectric constant κ 3% low and 37% (76 cases); Tauc gap 13% low and 23% (31 cases, and 1 with no value). Over amorphous materials of all sorts, they were 1% high and 2% for 50 bond lengths, and 1% high and 13% for 53 coordination numbers. No formation energy or thermal conductivity was compared.", "properties": {"density": {"bar": "met", "least_change_taken_as_resolved": "12%"}, "Young's modulus": {"bar": "missed, with an error in a change of 21% (23% among films), against a bar of 11% and 64% for predicting no change", "least_change_taken_as_resolved": "26%"}, "refractive index": {"bar": "missed, with an error in a change of 4.1% among films, against a bar of 3.5% and 19% for predicting no change", "least_change_taken_as_resolved": "7%"}, "dielectric constant κ": {"bar": "missed, with an error in a change of 37% (45% among films), against a bar of 15% and 90% for predicting no change", "least_change_taken_as_resolved": "57%"}, "Tauc gap": {"bar": "missed, with an error in a change of 23%, against a bar of 9% and 39% for predicting no change", "least_change_taken_as_resolved": "26%"}, "mean bond length": {"bar": "missed, with an error in a change of 2.7% among films, against a bar of 2% and 22% for predicting no change", "least_change_taken_as_resolved": "4%"}, "mean coordination number": {"bar": "missed, with an error in a change of 13% (15% among films), against a bar of 10% and 69% for predicting no change", "least_change_taken_as_resolved": "17%"}}}, "atoms_in_the_cell": {"Hf": 28, "N": 16, "O": 48, "Si": 8}, "density_g_per_cm3": 8.196, "youngs_modulus_gpa": 157.555, "mean_coordination": 5.5, "mean_bond_length_angstrom": 2.044, "formation_energy_ev_per_atom": -2.995, "static_dielectric_constant": 16.143, "refractive_index": 2.141, "tauc_gap_ev": 4.141, "bulk_modulus_gpa": 138.897, "shear_modulus_gpa": 60.092, "electronic_dielectric_constant": 4.406, "hse06_gap_between_levels_at_gamma_ev": 4.192, "failures": [], "structure_from_the_learned_potential": {"cubic_cell_side_angstrom": 10.815, "positions_angstrom": {"Hf": [[1.589, 9.599, 0.43], [9.473, 5.5, 1.139], [4.388, 0.036, 10.655], [6.159, 1.369, 5.158], [2.434, 8.231, 8.319], [8.443, 10.814, 10.683], [3.855, 5.226, 9.092], [6.969, 2.594, 2.542], [10.179, 7.036, 9.199], [10.094, 8.674, 2.102], [6.43, 7.756, 0.24], [1.212, 3.445, 2.977], [3.416, 8.507, 2.921], [2.094, 6.249, 1.041], [6.422, 6.78, 8.006], [1.812, 2.516, 6.867], [3.297, 10.741, 6.102], [3.916, 3.483, 4.529], [4.726, 2.203, 7.965], [10.239, 3.214, 8.975], [10.753, 10.715, 8.671], [6.805, 4.412, 10.466], [8.671, 6.99, 4.565], [6.893, 10.15, 7.864], [0.823, 5.574, 6.16], [10.185, 0.933, 2.242], [6.752, 10.045, 2.395], [0.596, 10.06, 5.13]], "N": [[7.162, 8.819, 4.174], [1.396, 8.1, 1.828], [0.903, 2.066, 1.522], [10.278, 10.264, 0.726], [5.687, 6.073, 9.824], [5.998, 3.486, 4.261], [3.483, 1.911, 0.161], [8.71, 10.163, 8.715], [4.561, 7.83, 4.723], [3.242, 3.335, 2.64], [6.62, 2.1, 7.104], [4.132, 6.662, 7.524], [5.939, 0.938, 3.058], [6.845, 4.946, 6.756], [9.749, 8.726, 5.017], [4.199, 1.911, 5.763]], "O": [[9.846, 0.582, 5.377], [9.589, 1.542, 9.87], [3.705, 9.265, 7.303], [3.36, 4.61, 0.297], [10.14, 7.321, 0.398], [8.047, 2.048, 4.273], [8.076, 3.757, 8.857], [2.945, 1.122, 7.831], [1.631, 1.061, 5.44], [0.393, 10.257, 3.097], [8.282, 1.297, 1.493], [9.032, 3.061, 6.471], [3.26, 10.13, 1.525], [1.085, 9.773, 7.146], [3.226, 9.297, 9.939], [7.635, 6.187, 0.548], [0.743, 6.888, 7.707], [6.302, 10.714, 0.378], [0.663, 8.813, 9.474], [8.424, 6.918, 8.4], [1.872, 3.891, 5.09], [2.303, 6.662, 5.415], [0.543, 4.1, 7.449], [4.569, 5.285, 5.288], [8.232, 3.888, 1.237], [9.299, 6.828, 2.73], [5.313, 3.586, 9.326], [10.418, 2.623, 3.961], [6.503, 8.383, 6.691], [1.195, 3.154, 9.903], [3.293, 3.781, 7.734], [8.016, 8.938, 1.0], [0.623, 5.05, 1.916], [3.517, 6.624, 2.252], [0.192, 1.65, 7.731], [8.72, 10.367, 3.193], [9.97, 5.673, 5.225], [2.5, 9.548, 4.545], [5.62, 3.441, 1.144], [5.232, 10.307, 5.452], [2.461, 6.635, 9.866], [10.112, 5.12, 9.991], [1.414, 0.538, 10.075], [7.628, 10.673, 5.949], [5.375, 8.558, 1.809], [6.369, 8.604, 9.244], [6.984, 5.996, 4.261], [5.358, 0.396, 8.816]], "Si": [[9.386, 2.126, 5.155], [7.576, 3.47, 7.275], [8.491, 9.864, 4.782], [1.74, 1.962, 0.021], [3.868, 6.744, 5.813], [5.831, 8.756, 5.21], [3.947, 3.289, 1.088], [6.24, 4.912, 5.151]]}}, "structure_relaxed_by_dft": {"cubic_cell_side_angstrom": 10.798, "positions_angstrom": {"Hf": [[1.585, 9.589, 0.438], [9.46, 5.489, 1.135], [4.378, 0.031, 10.633], [6.143, 1.365, 5.155], [2.448, 8.218, 8.3], [8.42, 10.782, 10.643], [3.834, 5.223, 9.083], [6.963, 2.608, 2.532], [10.184, 7.028, 9.184], [10.066, 8.634, 2.096], [6.408, 7.744, 0.255], [1.204, 3.435, 2.979], [3.417, 8.491, 2.905], [2.086, 6.221, 1.039], [6.417, 6.783, 7.991], [1.815, 2.512, 6.852], [3.285, 10.712, 6.105], [3.913, 3.476, 4.527], [4.712, 2.214, 7.969], [10.215, 3.207, 8.944], [10.743, 10.696, 8.652], [6.792, 4.413, 10.456], [8.645, 6.974, 4.578], [6.864, 10.133, 7.846], [0.825, 5.564, 6.142], [10.168, 0.907, 2.23], [6.775, 10.069, 2.389], [0.61, 10.021, 5.11]], "N": [[7.165, 8.835, 4.17], [1.391, 8.084, 1.826], [0.912, 2.058, 1.526], [10.251, 10.24, 0.713], [5.671, 6.078, 9.807], [5.988, 3.485, 4.258], [3.481, 1.912, 0.156], [8.7, 10.141, 8.675], [4.559, 7.826, 4.709], [3.23, 3.33, 2.64], [6.598, 2.123, 7.096], [4.095, 6.653, 7.507], [5.908, 0.958, 3.055], [6.86, 4.966, 6.725], [9.733, 8.701, 5.034], [4.17, 1.896, 5.77]], "O": [[9.813, 0.546, 5.356], [9.579, 1.524, 9.85], [3.75, 9.256, 7.313], [3.352, 4.605, 0.296], [10.113, 7.307, 0.4], [8.028, 2.061, 4.274], [8.067, 3.77, 8.845], [2.933, 1.121, 7.834], [1.606, 1.045, 5.436], [0.399, 10.22, 3.08], [8.234, 1.242, 1.503], [9.028, 3.035, 6.482], [3.249, 10.118, 1.524], [1.136, 9.744, 7.126], [3.224, 9.274, 9.924], [7.607, 6.167, 0.577], [0.759, 6.872, 7.687], [6.284, 10.685, 0.368], [0.666, 8.8, 9.458], [8.414, 6.902, 8.404], [1.873, 3.889, 5.079], [2.291, 6.661, 5.37], [0.545, 4.096, 7.435], [4.563, 5.283, 5.282], [8.229, 3.857, 1.22], [9.296, 6.8, 2.745], [5.311, 3.601, 9.314], [10.407, 2.608, 3.963], [6.505, 8.363, 6.67], [1.189, 3.145, 9.871], [3.285, 3.782, 7.721], [8.003, 8.916, 1.001], [0.616, 5.035, 1.924], [3.518, 6.606, 2.244], [0.193, 1.641, 7.714], [8.727, 10.363, 3.201], [9.939, 5.654, 5.234], [2.506, 9.525, 4.534], [5.608, 3.452, 1.149], [5.219, 10.298, 5.451], [2.443, 6.622, 9.851], [10.108, 5.113, 9.973], [1.407, 0.534, 10.061], [7.608, 10.672, 5.951], [5.369, 8.571, 1.819], [6.37, 8.596, 9.232], [6.947, 6.017, 4.223], [5.351, 0.408, 8.803]], "Si": [[9.371, 2.108, 5.152], [7.565, 3.485, 7.261], [8.497, 9.864, 4.797], [1.735, 1.961, 0.021], [3.857, 6.742, 5.791], [5.827, 8.754, 5.193], [3.939, 3.285, 1.092], [6.231, 4.922, 5.128]]}}, "run_times": ["melt and quench on the learned potential PET-MAD-S 1.6 (with VASP's single points, to correct its pressure), 6 runs (100 atoms): 3,628 to 6,897 s each on 4 vCPUs (AMD EPYC, Intel Xeon).", "r²SCAN+rVV10 relaxation in VASP, 6 runs (100 atoms): 269 to 921 s each on 16 vCPUs (AMD EPYC, Intel Xeon).", "r²SCAN response to a field in VASP, 4 runs (100 atoms): 851 to 4,048 s each on 16 vCPUs (AMD EPYC, Intel Xeon).", "r²SCAN+rVV10 force constants in VASP, 4 runs (100 atoms): 481 to 1,805 s each on 16 vCPUs (AMD EPYC, Intel Xeon).", "r²SCAN+rVV10 elastic constants in VASP, 6 runs (100 atoms): 765 to 1,446 s each on 16 vCPUs (AMD EPYC, Intel Xeon).", "HSE06 levels in VASP, 4 runs (100 atoms): 170 to 264 s each on 16 vCPUs (AMD EPYC, Intel Xeon).", "r²SCAN optical spectrum in VASP, 4 runs (100 atoms): 527 to 1,026 s each on 16 vCPUs (AMD EPYC, Intel Xeon)."]}